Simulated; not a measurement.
{"formula": "HfN", "space_group": "Fm-3m", "property": "the elastic constants, and the bulk, shear and Young's moduli", "method": {"name": "small strains, starting from the crystal as relaxed in PBE+D3", "program": "our DFT code", "run_in": "PBE+D3", "as_run": ["Our DFT code strained the relaxed crystal, in PBE+D3."], "in_general": "The cell is strained slightly along each independent direction, its atoms are relaxed, and the elastic constants are read from the stresses, in the ground state's own method and magnetic order. The moduli are Hill's means for a dense polycrystal at 0 K. They say how a perfect crystal gives at first, and nothing of when it yields or breaks. Our DFT code, VASP or ABINIT gives the forces and stresses, and our own scripts fit the constants to them. Outside our DFT code they also relax the atoms, and they correct VASP's stress for its cutoff."}, "notes": ["Our DFT code strained the relaxed crystal, in PBE+D3."], "structure": {"cell": {"a": 4.517}, "sites": [["Hf", "4a", 0, 0, 0], ["N", "4b", 0.5, 0.5, 0.5]], "relaxed_in": "PBE+D3", "starting_structure": "a measured one from the Crystallography Open Database"}, "values": {"bulk_modulus_in_GPa": 278, "shear_modulus_in_GPa": 161, "Young's_modulus_in_GPa": 405}, "notes_on_the_results": {"notes": ["Elastic constants in GPa (atoms relaxed under strains of about 2%): C₁₁ = 617, C₁₂ = 108, C₄₄ = 118.", "A polycrystal, by Hill's mean: bulk modulus 278 GPa, shear modulus 161 GPa, Young's modulus 405 GPa, Poisson's ratio 0.26."]}, "run_times": {"this_calculation": ["Our DFT code, PBE+D3 relaxation in a fixed cell for the elastic constants, 2 runs (2 atoms, 26×26×26 k-mesh, 1 step): 7 s each on 16 vCPUs (Intel Xeon)."]}}